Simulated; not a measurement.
{"formula": "YMg11Pd", "space_group": "C2/m", "property": "surface energy and work function", "of": {"face": "(0 0 1)", "terminations": ["2 Mg, with 2 Mg at 1.00 Å and MgPd at 2.00 Å beneath it as cut", "YMg2, with 2 Mg at 1.55 Å beneath it as cut"]}, "method": {"name": "r²SCAN on a slab", "program": "dft", "known_error": "In our r²SCAN tests, work functions were 0.2 eV too low on average and up to 0.7 (37 faces of 16 crystals), and five elements' mean surface energies within 21% of measurement; compounds' are untested."}, "notes": ["The surface stress is rough: in our test on one face of a metal, it went from 0.8 to 1.9 N/m with the mesh and the thickness.", "The cut breaks 24.6 Mg–Mg (2.96 to 3.19 Å), 17.2 Y–Mg (3.51 to 3.80 Å) and 2.5 Y–Pd (3.85 Å) bonds per nm², for the two new faces together.", "The slab's two sides differ, so its energy and stress are their means, and any pair of numbers is in the order of the terminations.", "The slab is bare and stoichiometric. A learned potential (PET-OMat) chose its cut and starting positions, from which r²SCAN relaxed it, with its middle held. A reconstruction may have been missed, and no other thickness was tried."], "structure": {"cell": {"a": 5.682, "b": 14.29, "c": 7.597, "beta": 110.87}, "sites": [["Y", "2a", 0, 0, 0], ["Mg", "2c", 0, 0, 0.5], ["Mg", "4e", 0.25, 0.25, 0], ["Mg", "8j", 0.0961, 0.3978, 0.2181], ["Mg", "8j", 0.1903, 0.1683, 0.359], ["Pd", "2d", 0, 0.5, 0.5]], "relaxed_in": "r²SCAN", "starting_structure": "a calculated one from the Alexandria database", "slab": {"atoms": 26, "thickness_A": 14.2, "surface_cell": {"a": 5.68, "b": 7.69, "gamma": 111.7}}}, "values": {"mean_surface_energy_J_per_m2": 0.96, "work_function_eV": [3.49, 3.49], "mean_tensile_surface_stress_averaged_over_directions_N_per_m": 0.5, "outer_atoms_move_out_from_slab_middle_A": [{"Mg": -0.11}, {"Mg": 0.09, "Y": -0.47}]}, "ground_state": {"method": "r²SCAN", "program": "dft", "energy_above_hull_meV_per_atom": 20, "magnetic_order": "none"}, "notes_on_the_results": {"notes": ["Another cut of this face gives 0.92 J/m²."]}, "run_times": {"this_property": ["The learned potential PET-OMat, first guess at the structure, which DFT may not use (13 atoms): 8 s on 4 vCPUs (AMD EPYC).", "The learned potential PET-OMat, screening and relaxations of candidate slabs, 4 runs (at most 112 atoms): from 56 s (1 face) to 7.4 min (13 faces) on 16 vCPUs, summing to 11 min.", "r²SCAN relaxation in a fixed cell, 6 runs (cell with vacuum): from 29 s (26 atoms, 35 k-points, 4 steps) to 2.3 min (78 atoms, 14 k-points, 5 steps) on 16 vCPUs, summing to 6.9 min.", "r²SCAN single point, 11 runs: from 23 s (13 atoms, 10×10×10 k-mesh) to 2.0 min (78 atoms, 30 k-points, cell with vacuum) on 16 vCPUs, summing to 9.3 min.", "Together these used 7.3 vCPU-hours.", "These runs were for 6 cuts of its faces together."]}}